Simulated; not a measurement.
{"property": "core-level binding energies and their shifts (XPS)", "surface": "bare Ru(0001)", "species": "Hf(NEtMe)4 (tetrakis(ethylmethylamido)hafnium), adsorbed whole. Its Hf is bonded to 2 Ru of the surface; 3 of its N are each bonded to 1 Ru of the surface; 1 of its H is bonded to 1 Ru of the surface.", "structure_from": "r²SCAN+rVV10 in our DFT code relaxed it, after a search with a learned potential. It's the lowest structure found in which the adsorbate stays whole, and its reactions, which may lead lower, weren't searched for. In that functional it lies at -4.03 eV from the clean slab and the free adsorbate.", "series": ["Core levels after adsorption of compounds of Hf on bare Ru(0001), changing the ligands", "Core levels after adsorption of Hf(NEtMe)4 on the close-packed faces of bare metals, changing the metal", "Core levels after adsorption of Hf(NEtMe)4 on the metals, nitrides and oxides that meet in selective deposition, changing the surface", "Core levels after adsorption of Hf(NEtMe)4 on Ru(0001), changing how the surface is ended"], "slab": "The slab was cut from the bulk crystal, with 4 atomic layers. The lowest 2 are held at the bulk's places. Its pattern was then repeated in a wider cell. Here its cell has 100 Ru, Hf, 12 C, 4 N and 32 H in all, on 1.57 nm², which makes 0.63 of the added species per nm².", "definition": "A binding energy is the energy that takes one electron out of that atom's core shell, with the other electrons relaxed and the nuclei held, as in the main line of an X-ray photoelectron spectrum (XPS). It counts from the Fermi level. For a shift from a gas, the clean face's work function is added. A shift is this line less the other, so that a positive one is a higher binding energy. Its initial-state part is the change in the depth of the shell's Kohn–Sham level without a hole, and its final-state part is the rest, which is negative where the hole is better screened. Satellites, multiplets and vibrations are left out.", "method": "Plane-wave PAW DFT in VASP 6.6.1, in r²SCAN, RPBE and PBEsol, all on that one structure, with a cutoff of 450 eV, real-space projectors, Gaussian smearing of 0.15 eV, a shifted 3×3 mesh, and the Coulomb kernel cut off across the vacuum. The PAW files are Ru, Hf_sv_GW, C, N_GW and H. Each energy is the difference of two self-consistent total energies, with and without the hole (ΔSCF). The hole is spherical and has no spin, and the rest of the core is frozen. The runs have no spin. The electron goes to the Fermi level. Our own classical correction, for a charge and its mirror image with the calculated dipole, takes out the repulsion of the hole's periodic images. Charges are Bader's, from critic2, and count the hole's own. They're only a rough guide to a shift, since a hole makes its atom's basin swell, and the border between two atoms of one element moves easily. So a species' gain of Bader electrons overstates what the hole draws from the slab, most of all where its atom is bonded to the surface. A bond here is a distance within about 0.4 Å of the sum of two covalent radii.", "scale": "The calculation gives only differences, so each functional is made to match one measured line of each element, which no shift depends on: Hf 4f7/2 at 14.2 eV from the Fermi level in hafnium (as given by the X-Ray Data Booklet); N 1s at 405.52 eV in NH3 gas (as given by Jana and Herbert, 2023); C 1s at 290.84 eV in CH4 gas (as given by Wang and Chong, 2025); Ru 3d5/2 at 280 eV from the Fermi level in ruthenium (as given by the X-Ray Data Booklet).", "known_errors": "Our lab check was on faces of metals, clean and with atoms or small molecules. r²SCAN missed 19 measured shifts of the substrate's own top atoms by 0.07 eV on average, or 20% of their mean size (RPBE by 0.06 eV and PBEsol by 0.06 eV), and by 0.1 at most, and had the right sign in 15 of the 15 of 0.2 eV or more. It missed 34 binding energies by 0.20 eV on average, or 0.05% (RPBE by 0.26 eV and PBEsol by 0.27 eV), and by 0.7 at most. In a change of those from one species or surface to another it missed by 0.29 eV, or 23% of the changes' mean size. That met our own marks. It had no case like this one, with such a species on this sort of substrate, so these values' errors may be larger. A transition metal's own line in a compound is less sure: r²SCAN missed 6 measured shifts of Ti, Cr, Fe and Co between gases by 0.45 eV on average, or 18% (HSE06 by 0.30 eV). The scale of Hf is set in a metallic crystal, and carries over to other materials less well. On such scales r²SCAN's binding energies of gases were off from measurements by -0.1 to +0.1 eV for Sn, -1.2 to -0.3 eV for Ti, -1.1 to -0.3 eV for Cr, +0.3 to +0.4 eV for Fe and +0.2 to +0.9 eV for Co (at most 0.3%), and no other element was tested. A distance between such a line and another element's has that error too, and shifts between like compounds should be surer. On the molecules by which we chose the PAW files, r²SCAN's shifts differed on average from those of all-electron PySCF, whose whole core relaxes, by 0.04 eV for Hf (2%; 3 molecules; 0.25 eV in the final-state part alone), 0.04 eV for N (1%; 8 molecules; 0.02 eV in the final-state part alone), 0.05 eV for C (1%; 10 molecules; 0.03 eV in the final-state part alone) and 0.34 eV for Ru (5%; 3 molecules; 0.07 eV in the final-state part alone). In tests on Al, Cu or Ru, a line moved by 0.02 eV on average and 0.07 at most with the holes twice as far apart, at the same coverage (6 holes, in PBEsol); by 0.01 eV on average and 0.02 at most with a finer k-mesh (6 holes, in PBEsol); by 0.04 eV on average and 0.14 at most with a cutoff of 600 eV and exact projectors (6 holes, in r²SCAN). At the top of a tall species the holes' distance moved one by 0.11 eV. No thicker slab of a metal was tested. No shift of a surface species from a free molecule was checked against measurements, and such a one also has the error of the face's vacuum level. The lines are for this coverage, and include the field of the species in the other cells. In three PBEsol tests outside metals, a quarter of the coverage moved a line by 0.14 to 0.37 eV, or 14 to 27% of the species' change to the vacuum level. A line also depends on its structure: bonds 0.02 Å shorter moved one molecule's Hf 4f by 0.22 eV.", "substrate": {"about": "Its own lines are of a hole in a supercell of 96 atoms of the bulk crystal, at the slab's calculated lattice. The scales' crystals have lattices of their own, so even a pure metal's line can differ a little from the one that sets its scale.", "binding_energy_eV": {"Ru 3d5/2": {"r²SCAN": 279.99, "RPBE": 280.0, "PBEsol": 279.99}}, "clean_face's_work_function_eV": {"r²SCAN": 5.05, "RPBE": 4.87, "PBEsol": 5.17}, "work_function_with_the_species_in_r²SCAN_eV": 3.41}, "lines": [{"line": "Hf 4f7/2", "atom": "Hf1", "which_is": "Hf in Hf(NEtMe)4, bonded to 4 N, and to 2 Ru of the surface", "atoms_like_it_with_itself": 1, "bond_lengths_ang": {"N": [2.09, 2.16, 2.16, 2.17], "surface Ru": [2.83, 2.89]}, "height_over_the_clean_face's_outermost_heavy_atom_ang": 2.5, "binding_energy_eV": {"r²SCAN": 15.22, "RPBE": 15.1, "PBEsol": 14.97}, "shifts": [{"from": "free Hf(NEtMe)4's Hf bonded to 4 N", "eV": {"r²SCAN": 0.13, "RPBE": 0.03, "PBEsol": 0.28}, "initial-state_part_in_r²SCAN_eV": 2.4, "final-state_part_in_r²SCAN_eV": -2.27}], "in_r²SCAN": {"bader_charge_without_and_with_the_hole_e": [2.2, 1.99], "species'_gain_of_bader_electrons_with_the_hole": 0.97, "correction_for_the_hole's_images_already_included_eV": 0.0}}, {"line": "N 1s", "atom": "N2", "which_is": "N in Hf(NEtMe)4, bonded to 2 C and Hf, and to Ru of the surface", "atoms_like_it_with_itself": 3, "bond_lengths_ang": {"C": [1.46, 1.47], "Hf": [2.17], "surface Ru": [2.22]}, "height_over_the_clean_face's_outermost_heavy_atom_ang": 2.3, "binding_energy_eV": {"r²SCAN": 398.61, "RPBE": 398.63, "PBEsol": 398.76}, "shifts": [{"from": "free Hf(NEtMe)4's N bonded to 2 C and Hf", "eV": {"r²SCAN": 0.91, "RPBE": 0.8, "PBEsol": 1.0}, "initial-state_part_in_r²SCAN_eV": 3.11, "final-state_part_in_r²SCAN_eV": -2.2}], "in_r²SCAN": {"bader_charge_without_and_with_the_hole_e": [-1.22, -1.19], "species'_gain_of_bader_electrons_with_the_hole": 0.63, "correction_for_the_hole's_images_already_included_eV": -0.01}}, {"line": "C 1s", "atom": "C3", "which_is": "C in Hf(NEtMe)4, bonded to 2 H, N and C", "atoms_like_it_with_itself": 1, "bond_lengths_ang": {"H": [1.09, 1.11], "N": [1.45], "C": [1.53]}, "height_over_the_clean_face's_outermost_heavy_atom_ang": 5.6, "doubt": "With a hole in every cell the work function is under 2 eV, so the species probably draws too many electrons. In one such test, putting the holes twice as far apart cut those by 30%, and the line by 0.11 eV. The hole draws much of an electron from the slab, although it lies over 4 Å above the surface. That state may be weak in a spectrum, whose main line would then lie higher.", "binding_energy_eV": {"r²SCAN": 286.12, "RPBE": 286.09, "PBEsol": 286.06}, "shifts": [{"from": "free Hf(NEtMe)4's C bonded to 2 H, N and C", "eV": {"r²SCAN": 0.34, "RPBE": 0.21, "PBEsol": 0.38}, "initial-state_part_in_r²SCAN_eV": 1.72, "final-state_part_in_r²SCAN_eV": -1.38}], "in_r²SCAN": {"bader_charge_without_and_with_the_hole_e": [0.45, -0.7], "species'_gain_of_bader_electrons_with_the_hole": 0.63, "correction_for_the_hole's_images_already_included_eV": -0.18}}, {"line": "C 1s", "atom": "C4", "which_is": "C in Hf(NEtMe)4, bonded to 2 H, N and C", "atoms_like_it_with_itself": 3, "bond_lengths_ang": {"H": [1.08, 1.13], "N": [1.47], "C": [1.52]}, "height_over_the_clean_face's_outermost_heavy_atom_ang": 2.6, "binding_energy_eV": {"r²SCAN": 285.41, "RPBE": 285.36, "PBEsol": 285.34}, "shifts": [{"from": "free Hf(NEtMe)4's C bonded to 2 H, N and C", "eV": {"r²SCAN": -0.35, "RPBE": -0.51, "PBEsol": -0.32}, "initial-state_part_in_r²SCAN_eV": 2.22, "final-state_part_in_r²SCAN_eV": -2.57}], "in_r²SCAN": {"bader_charge_without_and_with_the_hole_e": [0.32, -0.76], "species'_gain_of_bader_electrons_with_the_hole": 0.56, "range_of_the_like_atoms'_initial-state_shifts_from_this_one_eV": [-0.03, 0.06], "correction_for_the_hole's_images_already_included_eV": -0.01}}, {"line": "N 1s", "atom": "N5", "which_is": "N in Hf(NEtMe)4, bonded to 2 C and Hf", "atoms_like_it_with_itself": 1, "bond_lengths_ang": {"C": [1.45, 1.45], "Hf": [2.09]}, "height_over_the_clean_face's_outermost_heavy_atom_ang": 4.6, "doubt": "With a hole in every cell the work function is under 2 eV, so the species probably draws too many electrons. In one such test, putting the holes twice as far apart cut those by 30%, and the line by 0.11 eV. The hole draws much of an electron from the slab, although it lies over 4 Å above the surface. That state may be weak in a spectrum, whose main line would then lie higher.", "binding_energy_eV": {"r²SCAN": 397.88, "RPBE": 397.88, "PBEsol": 398.01}, "shifts": [{"from": "free Hf(NEtMe)4's N bonded to 2 C and Hf", "eV": {"r²SCAN": 0.17, "RPBE": 0.05, "PBEsol": 0.24}, "initial-state_part_in_r²SCAN_eV": 1.75, "final-state_part_in_r²SCAN_eV": -1.58}], "in_r²SCAN": {"bader_charge_without_and_with_the_hole_e": [-1.28, -1.2], "species'_gain_of_bader_electrons_with_the_hole": 0.66, "correction_for_the_hole's_images_already_included_eV": -0.11}}, {"line": "C 1s", "atom": "C6", "which_is": "C in Hf(NEtMe)4, bonded to 3 H and N", "atoms_like_it_with_itself": 4, "bond_lengths_ang": {"H": [1.09, 1.1, 1.12], "N": [1.46]}, "height_over_the_clean_face's_outermost_heavy_atom_ang": 2.8, "binding_energy_eV": {"r²SCAN": 285.39, "RPBE": 285.32, "PBEsol": 285.27}, "shifts": [{"from": "free Hf(NEtMe)4's C bonded to 3 H and N (the mean of 4 such atoms, at 290.79 eV in r²SCAN, which lie from 290.73 to 290.92)", "eV": {"r²SCAN": -0.35, "RPBE": -0.51, "PBEsol": -0.31}, "initial-state_part_in_r²SCAN_eV": 2.06, "final-state_part_in_r²SCAN_eV": -2.41}], "in_r²SCAN": {"bader_charge_without_and_with_the_hole_e": [0.32, -0.8], "species'_gain_of_bader_electrons_with_the_hole": 0.56, "range_of_the_like_atoms'_initial-state_shifts_from_this_one_eV": [-0.29, 0.09], "correction_for_the_hole's_images_already_included_eV": -0.01}}, {"line": "C 1s", "atom": "C7", "which_is": "C in Hf(NEtMe)4, bonded to 3 H and C", "atoms_like_it_with_itself": 4, "bond_lengths_ang": {"H": [1.09, 1.09, 1.1], "C": [1.5]}, "height_over_the_clean_face's_outermost_heavy_atom_ang": 3.2, "binding_energy_eV": {"r²SCAN": 284.73, "RPBE": 284.7, "PBEsol": 284.61}, "shifts": [{"from": "free Hf(NEtMe)4's C bonded to 3 H and C", "eV": {"r²SCAN": -0.33, "RPBE": -0.5, "PBEsol": -0.32}, "initial-state_part_in_r²SCAN_eV": 1.92, "final-state_part_in_r²SCAN_eV": -2.25}], "in_r²SCAN": {"bader_charge_without_and_with_the_hole_e": [0.0, -1.14], "species'_gain_of_bader_electrons_with_the_hole": 0.52, "range_of_the_like_atoms'_initial-state_shifts_from_this_one_eV": [-0.17, 0.03], "correction_for_the_hole's_images_already_included_eV": -0.02}}, {"line": "Ru 3d5/2", "atom": "Ru8", "which_is": "surface Ru bonded to 9 Ru, and to N and Hf of the species", "atoms_like_it_with_itself": 2, "bond_lengths_ang": {"Ru": "2.64 to 2.88", "species N": [2.25], "species Hf": [2.83]}, "height_over_the_clean_face's_outermost_heavy_atom_ang": 0.2, "binding_energy_eV": {"r²SCAN": 279.71, "RPBE": 279.72, "PBEsol": 279.74}, "shifts": [{"from": "the substrate's own line", "eV": {"r²SCAN": -0.28, "RPBE": -0.27, "PBEsol": -0.25}, "initial-state_part_in_r²SCAN_eV": -0.3, "final-state_part_in_r²SCAN_eV": 0.02}], "in_r²SCAN": {"bader_charge_without_and_with_the_hole_e": [-0.06, -0.31], "correction_for_the_hole's_images_already_included_eV": 0.0}}, {"line": "Ru 3d5/2", "atom": "Ru9", "which_is": "surface Ru bonded to H and 9 Ru", "atoms_like_it_with_itself": 1, "bond_lengths_ang": {"H": [2.07], "Ru": "2.55 to 2.75"}, "height_over_the_clean_face's_outermost_heavy_atom_ang": 0.0, "binding_energy_eV": {"r²SCAN": 279.68, "RPBE": 279.68, "PBEsol": 279.71}, "shifts": [{"from": "the substrate's own line", "eV": {"r²SCAN": -0.32, "RPBE": -0.31, "PBEsol": -0.28}, "initial-state_part_in_r²SCAN_eV": -0.27, "final-state_part_in_r²SCAN_eV": -0.05}], "in_r²SCAN": {"bader_charge_without_and_with_the_hole_e": [-0.01, -0.28], "correction_for_the_hole's_images_already_included_eV": 0.0}}, {"line": "Ru 3d5/2", "atom": "Ru10", "which_is": "surface Ru bonded to 9 Ru, and to N of the species", "atoms_like_it_with_itself": 1, "bond_lengths_ang": {"Ru": "2.65 to 2.88", "species N": [2.22]}, "height_over_the_clean_face's_outermost_heavy_atom_ang": 0.1, "binding_energy_eV": {"r²SCAN": 279.77, "RPBE": 279.77, "PBEsol": 279.8}, "shifts": [{"from": "the substrate's own line", "eV": {"r²SCAN": -0.23, "RPBE": -0.22, "PBEsol": -0.2}, "initial-state_part_in_r²SCAN_eV": -0.22, "final-state_part_in_r²SCAN_eV": -0.01}], "in_r²SCAN": {"bader_charge_without_and_with_the_hole_e": [0.0, -0.26], "correction_for_the_hole's_images_already_included_eV": 0.0}}], "agreement_of_the_functionals": {"shifts_whose_sign_they_agree_on": 8, "shifts_whose_sign_they_disagree_on": 0, "other_shifts_within_0.1_eV_of_zero_in_one_or_more": 2, "their_mean_span": "0.15 eV, or 44% of the shifts' mean size"}, "clean_face's_top_atoms'_binding_energies_in_r²SCAN_eV": ["Ru bonded to 9 Ru, 0.0 Å deep: 279.65", "Ru bonded to 12 Ru, 2.0 Å deep: 280.16"], "structure": {"about": "In Å, with z along the outward normal. The atoms with lines are numbered, and the rest of the species and the slab's nearest atoms follow.", "cell_ang": [[13.485, 0.0, 0.0], [-6.743, 11.678, 0.0], [0.0, 0.0, 24.0]], "atoms": ["Hf1 0.00 0.00 0.00", "N2 0.15 2.15 -0.22", "C3 -1.02 -0.61 3.06", "C4 -0.97 3.04 0.12", "N5 -0.13 -0.01 2.08", "C6 3.12 -0.48 0.24", "C7 -3.38 0.71 0.67", "Ru8 -1.36 -0.83 -2.33", "Ru9 -1.28 3.90 -2.52", "Ru10 1.52 -0.84 -2.37", "C -1.07 3.50 1.57", "C 1.38 2.83 0.17", "H -0.98 2.64 2.24", "H -0.31 4.23 1.83", "H -2.04 3.96 1.72", "H -0.88 3.98 -0.49", "H -1.90 2.55 -0.17", "H 2.27 2.27 -0.11", "H 1.46 3.83 -0.33", "H 1.42 3.04 1.25", "C -1.62 0.34 4.09", "C 1.03 0.57 2.73", "H -2.18 1.15 3.61", "H -0.85 0.79 4.72", "H -2.30 -0.19 4.74", "H -0.49 -1.42 3.60", "H -1.84 -1.10 2.52", "H 0.79 1.45 3.35", "H 1.77 0.91 2.00", "H 1.54 -0.16 3.38", "C -3.17 -0.73 0.30", "N -1.83 -1.14 -0.15", "C -1.72 -2.56 0.19", "H -3.39 1.36 -0.22", "H -2.63 1.06 1.38", "H -4.37 0.83 1.12", "H -3.43 -1.35 1.17", "H -3.95 -1.06 -0.45", "H -0.76 -2.99 -0.11", "H -2.51 -3.16 -0.32", "H -1.87 -2.74 1.26", "C 1.95 -2.82 1.69", "C 1.92 -2.51 0.20", "N 1.86 -1.09 -0.19", "H 1.89 -3.90 1.83", "H 1.09 -2.36 2.19", "H 2.86 -2.47 2.18", "H 1.07 -3.04 -0.25", "H 2.83 -2.97 -0.27", "H 3.98 -0.97 -0.28", "H 3.31 -0.61 1.31", "H 3.17 0.58 -0.01", "Ru -4.00 -0.80 -2.53", "Ru 1.48 3.90 -2.53", "Ru -2.62 -3.17 -2.53", "Ru 0.10 1.64 -2.38", "Ru 4.17 -0.79 -2.52", "Ru 2.81 -3.17 -2.52", "Ru -2.64 1.55 -2.52", "Ru 0.09 -3.17 -2.53", "Ru -2.61 4.66 -4.56", "Ru 0.09 4.66 -4.57", "Ru -1.26 2.30 -4.56", "Ru 2.82 1.55 -2.54", "Ru 2.77 -0.02 -4.56", "Ru 1.43 -2.34 -4.56", "Ru -2.61 6.21 -2.51", "Ru -2.59 -0.01 -4.56", "Ru -1.25 -2.34 -4.56", "Ru -3.97 3.88 -2.52", "Ru 0.08 -0.02 -4.51", "Ru 0.09 6.23 -2.52", "Ru -5.32 1.55 -2.52", "Ru 1.42 8.53 -2.52", "Ru -5.31 6.19 -2.52", "Ru 6.83 -0.80 -2.51"]}, "run_times": ["the ground state of a slab in VASP, in PBEsol and then RPBE and then r²SCAN (149 atoms): 11,028 s on 16 vCPUs (Intel Xeon).", "a core hole of a slab in VASP, in PBEsol and then RPBE and then r²SCAN, 10 runs (149 atoms): 5,889 to 8,518 s each on 16 vCPUs (AMD EPYC, Intel Xeon)."]}